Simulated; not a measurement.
{"formula": "Cs2NaFeCl6", "space_group": "Fm-3m", "property": "relaxed structure and formation energy", "method": {"name": "r²SCAN+U+rVV10 (U = 2.5 eV on Fe)", "program": "dft", "known_error": "On oxides and halides with a U in our tests, it missed measured formation enthalpies by 0.03 eV per atom and volumes by 2% on average. Its competing phases and elements may have used any of our builds. Put on one zero, their energies agreed within 0.13 meV per atom in nine of ten, but about one magnetic run in fifty ended in another state."}, "notes": ["A learned potential took the relaxation's first steps, and DFT finished it. No distortion of lower symmetry was looked for, except any that an order of spins or orbitals brings, so the crystal may be unstable against one.", "The hull is built from a list of measured and predicted phases of these elements, in the same method. Most of those were relaxed by a learned potential and then loosely by DFT, which in a few left the potential's cell as it was.", "The energies of the metals with a U, and of O₂, F₂ and Cl₂, each have a shift that is fitted to measured formation enthalpies.", "The formation energy is relative to bcc Cs, bcc Na, Fe's fitted energy and Cl₂'s fitted energy.", "Our list of phases has no other structure of this formula, so none was compared.", "Its gap is called direct or indirect in the zone of the magnetic cell, which is twice as large as the crystal's primitive cell and folds its bands.", "In our tests on five chlorides and bromides, the gap in r²SCAN with a U was up to 1.5 eV too narrow.", "r²SCAN+U+rVV10 can choose the wrong magnetic order, or give one to a crystal that really has none."], "values": {"formation_energy_eV_per_atom": -1.846, "energy_above_hull_meV_per_atom": 0, "band_gap_eV": 2.33, "gap_is_direct": true, "least_direct_gap_eV": 2.33, "density_g_per_cm3": 3.42, "volume_Å3_per_atom": 27.04, "magnetic_order": "antiferromagnetic", "kind_of_order_is_decided_in_this_method": true, "net_moment_μB_per_formula_unit": 0.0, "dimensions_of_bonding": 3, "is_polar": false, "nearest_neighbours_Å": {"Fe–Cl": 2.4, "Na–Cl": 2.73, "Cs–Cl": 3.63}, "neighbours": {"Cs": "12 Cl at 3.63 Å [CsCl₁₂ cuboctahedron]", "Na": "6 Cl at 2.73 Å [NaCl₆ octahedron]", "Fe": "6 Cl at 2.40 Å [FeCl₆ octahedron]", "Cl": "1 Fe at 2.40 Å, 1 Na at 2.73 Å and 4 Cs at 3.63 Å"}, "lowest_mixture_of_other_formulas": [{"formula": "Cs3Fe2Cl9", "space_group": "P6_3/mmc", "share_of_atoms": 0.7, "formation_energy_eV_per_atom": -1.696, "structure_is_from": "the Materials Project"}, {"formula": "NaCl", "space_group": "Fm-3m", "share_of_atoms": 0.2, "formation_energy_eV_per_atom": -2.091, "structure_is_from": "the Materials Project"}, {"formula": "CsCl", "space_group": "Pm-3m", "share_of_atoms": 0.1, "formation_energy_eV_per_atom": -2.285, "structure_is_from": "the Materials Project"}], "energy_above_that_mixture_meV_per_atom": -12}, "measured": ["Measured at 300 K: a = 10.340 Å (Wei et al., Journal of Materials Chemistry C, 2017; COD 7236989). The relaxed volume is 2.2% smaller. In the measured cell, the relaxed fractional coordinates put every atom within 0.04 Å of its measured place.", "The measured optical gap is 2.48 eV, at 90 K, by optical absorption, on a single crystal, taken here to be of the form with space group Fm-3m (Zhang et al., The Journal of Physical Chemistry C, 2023).", "Another published value of the optical gap is about 2.1 eV, at room temperature, by optical absorption and photoluminescence, on a single crystal, taken here to be of the form with space group Fm-3m (Armer et al., Advanced Photonics Research, 2023).", "Measured: band gap 2.48 eV (cubic ordered double perovskite, single crystal, 90 K, optical absorption).", "Measured: volume 27.64 Å³/atom (300 K, diffraction)."], "structure": {"cell": {"a": 10.265}, "sites": [["Cs", "8c", 0.25, 0.25, 0.25], ["Na", "4a", 0, 0, 0], ["Fe", "4b", 0.5, 0.5, 0.5], ["Cl", "24e", 0.2664, 0, 0]], "relaxed_in": "r²SCAN+U+rVV10 (U = 2.5 eV on Fe)", "before_relaxation": {"source": "a measured one from the Crystallography Open Database", "space_group": "Fm-3m", "cell": {"a": 10.34}, "sites": [["Cs", "8c", 0.25, 0.25, 0.25], ["Na", "4a", 0, 0, 0], ["Fe", "4b", 0.5, 0.5, 0.5], ["Cl", "24e", 0.2696, 0, 0]]}}, "notes_on_the_results": {"notes": ["Through its 6 Cl, Na shares corners with 6 Fe. Through its 6 Cl, Fe shares corners with 6 Na. That count leaves out Cs.", "The relaxed crystal is itself among the listed phases, and the Materials Project or the COD lists a sample in its space group.", "Occupations of the d shells' natural orbitals, out of 1 for each spin, with U = 2.5 eV on Fe: Fe, majority 1.00 × 5 and minority 0.32 × 2, 0.08 × 3."]}, "run_times": {"relaxation_and_ground_state": ["r²SCAN+U+rVV10 single point, 6 runs (spin-polarised): from 7 s (10 atoms, 4×4×4 k-mesh, light settings) to 17 s (20 atoms, 32 k-points, light settings) on 4 vCPUs, summing to 73 s.", "r²SCAN+U+rVV10 single point, 2 runs (20 atoms, spin-polarised): 6 s (32 k-points, light settings) and 14 s (108 k-points) on 16 vCPUs (AMD EPYC).", "r²SCAN+U+rVV10 relaxation (10 atoms, 3×3×3 k-mesh, spin-polarised, 5 steps): 15 s on 4 vCPUs (Intel Xeon).", "r²SCAN+U+rVV10 single point (10 atoms, 4×4×4 k-mesh, light settings): 9 s on 4 vCPUs (AMD EPYC).", "r²SCAN+U+rVV10 single point with band energies, 2 runs (20 atoms, 108 k-points, spin-polarised): 14 s (bands at 13 k-points) and 17 s (bands at 30 k-points) on 16 vCPUs (AMD EPYC).", "Together these used 20 vCPU-minutes."]}}